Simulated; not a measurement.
{"formula": "PdSbTe3", "space_group": "C2/m", "property": "relaxed structure and formation energy", "method": {"name": "r²SCAN+rVV10", "program": "dft", "known_error": "On layered crystals in our tests, it missed measured formation enthalpies by 0.08 eV per atom and volumes by 1.9% on average. Its competing phases and elements may have used any of our builds. Put on one zero, their energies agreed within 0.13 meV per atom in nine of ten, but about one magnetic run in fifty ended in another state."}, "notes": ["A learned potential took the relaxation's first steps, and DFT finished it. No distortion of lower symmetry was looked for, except any that an order of spins or orbitals brings, so the crystal may be unstable against one.", "The values with spin–orbit coupling rest on a further run, with no atom moved. All the others leave it out.", "The hull is built from a list of measured and predicted phases of these elements, in the same method. Most of those were relaxed by a learned potential and then loosely by DFT, which in a few left the potential's cell as it was.", "In our tests the cohesive energies of 22 transition metals missed by 0.4 eV per atom on average, and a compound carries its elements' errors in proportion.", "The states at the Fermi level are averaged over about 0.1 eV.", "A label such as Te1 counts that element's sites, in the structure's order.", "The formation energy is relative to fcc Pd (ferromagnetic in r²SCAN+rVV10, unlike the real metal; the moments lower that metal by about 10 meV per Pd atom), rhombohedral Sb and trigonal Te.", "Our list of phases has no other structure of this formula, so none was compared."], "structure": {"cell": {"a": 12.134, "b": 4.062, "c": 11.59, "beta": 101.67}, "sites": [["Pd", "4i", 0.2119, 0, 0.1427], ["Sb", "4i", 0.0236, 0, 0.6363], ["Te", "4i", 0.1556, 0, 0.9026], ["Te", "4i", 0.3101, 0, 0.3764], ["Te", "4i", 0.4285, 0, 0.8285]], "relaxed_in": "r²SCAN+rVV10", "before_relaxation": {"source": "a calculated one from the Alexandria database", "space_group": "C2/m", "cell": {"a": 12.27, "b": 4.089, "c": 11.737, "beta": 101.59}, "sites": [["Pd", "4i", 0.2094, 0, 0.1423], ["Sb", "4i", 0.0244, 0, 0.6372], ["Te", "4i", 0.1577, 0, 0.9027], ["Te", "4i", 0.3085, 0, 0.3745], ["Te", "4i", 0.4316, 0, 0.8297]]}}, "values": {"formation_energy_eV_per_atom": -0.171, "energy_above_hull_meV_per_atom": 94, "cohesive_energy_eV_per_atom": 3.12, "band_gap_eV": 0.0, "states_at_fermi_level_per_eV_per_atom": 0.42, "unenhanced_sommerfeld_coefficient_mJ_per_K2_per_mol_of_atoms": 0.99, "density_g_per_cm3": 7.25, "volume_Å3_per_atom": 27.97, "magnetic_order": "none", "formation_energy_with_spin_orbit_eV_per_atom": -0.167, "band_gap_with_spin_orbit_eV": 0.0, "states_at_fermi_level_with_spin_orbit_per_eV_per_atom": 0.45, "dimensions_of_bonding": 2, "is_polar": false, "nearest_neighbours_Å": {"Pd–Te": 2.71, "Sb–Te": 2.89}, "neighbours": {"Pd": "6 Te (2 at 2.71, 2 at 2.72 and 2 at 2.73 Å) [PdTe₆ octahedron, angles 81 to 97°]", "Sb": "5 Te (2 at 2.89, 1 at 3.18 and 2 at 3.38 Å) and 1 Sb at 3.10 Å [3 more Te at 4.02 to 4.09 Å]", "Te1": "3 Pd (2 at 2.71 and 1 at 2.73 Å) and 1 Sb at 3.18 Å", "Te2": "1 Pd at 2.73 Å and 2 Sb at 2.89 Å", "Te3": "2 Pd at 2.72 Å (97° apart) and 2 Sb at 3.38 Å"}, "lowest_mixture_of_other_formulas": [{"formula": "PdTe2", "space_group": "P-3m1", "share_of_atoms": 0.48, "formation_energy_eV_per_atom": -0.349, "structure_is_from": "the Materials Project"}, {"formula": "Sb2Te3", "space_group": "R-3m", "share_of_atoms": 0.4, "formation_energy_eV_per_atom": -0.128, "structure_is_from": "the Materials Project"}, {"formula": "PdSbTe", "space_group": "P2_13", "share_of_atoms": 0.12, "formation_energy_eV_per_atom": -0.384, "structure_is_from": "the Materials Project"}], "energy_above_that_mixture_meV_per_atom": 94}, "notes_on_the_results": {"notes": ["Through its 6 Te, Pd shares edges with 4 Pd and 3 Sb, and corners with 3 Sb. Through its 5 Te, Sb shares edges with 3 Pd and 2 Sb, and corners with 3 Pd.", "The strongest bonds, judged by their lengths, form layers, and the shortest contact between those is Sb–Te at 3.38 Å.", "No lower state came from starting with parallel or opposed spins."]}, "run_times": {"relaxation_and_ground_state": ["The learned potential PET-MAD, first guess at the structure, which DFT may not use (10 atoms): 9 s on 4 vCPUs (AMD EPYC).", "r²SCAN+rVV10 single point, 3 runs (10 atoms): from 15 s (36 k-points, spin-polarised) to 24 s (120 k-points, light settings) on 4 vCPUs (Intel Xeon), summing to 57 s.", "r²SCAN+rVV10 single point, 9 runs (light settings): from 11 s (10 atoms, 120 k-points, spin-polarised) to 36 s (20 atoms, 72 k-points, spin-polarised) on 16 vCPUs, summing to 2.8 min.", "r²SCAN+rVV10 relaxation, 2 runs (10 atoms): 27 s (150 k-points, 10 steps) and 45 s (384 k-points, 7 steps) on 16 vCPUs.", "r²SCAN+rVV10 single point with band energies (10 atoms, 180 k-points, bands at 229 k-points): 31 s on 16 vCPUs (Intel Xeon).", "r²SCAN+rVV10 single point with density of states (10 atoms, 96 k-points, 768-point k-mesh for the density of states): 26 s on 16 vCPUs (Intel Xeon).", "r²SCAN+rVV10+SOC single point with density of states (10 atoms, 96 k-points, 768-point k-mesh for the density of states): 74 s on 16 vCPUs (Intel Xeon).", "Together these used 1.7 vCPU-hours."]}}